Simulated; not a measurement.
{"material": "a (111) superlattice of rock-salt MgO and CaO, with 2 and 2 planes of cations in turn, stress-free", "wanted": "its energy against competing phases", "series": ["a (111) superlattice of rock-salt MgO and another oxide, with 2 and 2 planes of cations in turn, stress-free: that oxide changes", "a (hkl) superlattice of rock-salt MgO and CaO, with 2 and 2 planes of cations in turn, stress-free: the layers' plane changes", "a (111) superlattice of rock-salt MgO and CaO, stress-free: the number of planes of each changes"], "method": "Plane-wave PAW DFT in VASP 6.6.1 (a patched build, r10), at 0 K and without spin, in a neutral periodic cell, Mg₈Ca₈O₁₆. It has a cutoff of 600 eV, mostly the GW potentials, a correction for Pulay stress, and 16 k-points, moved a quarter of a step off Γ. The learned potential PET-MAD searched for distortions from 34 shaken starts, and PBEsol relaxed its lowest minimum. Each functional relaxed the atoms and the lattice itself, and went on downhill wherever a vibration at Γ was unstable, alone or with a strain, whose stiffness was taken from the learned potential. So only distortions with this cell's period were tried. Each other phase has its own search and relaxations, in a cell and on a k-mesh of its own. HSE06's energies are for the r²SCAN+rVV10 structures, as PBEsol's on a fine k-mesh plus the hybrid's change from it on a coarse one.", "definitions": "A formula unit is that of the undoped host, MgO, with its share of any added or missing atoms. Energies have no zero-point or thermal part, and no surfaces. A cell's framework is the bonds of the cations on Mg's sites, up to 1.3 times each one's mean length. The cell counts as its phase while it keeps most of the ideal framework's bonds, gains few others, and keeps roughly its shape, so it may be tilted, distorted, or rebuilt around a dopant. Coordinations are Hoppe's effective ones. Other compounds of these elements, which weren't tried, may lie lower.", "known_errors": ["Against measurements, where the first method is judged by marks that were set beforehand.", "Whether (Be,Mg)O films grow as rock salt or as wurtzite, in r²SCAN+rVV10, PBEsol, the LDA and HSE06: it's right in 2, 2, 2 and 2 of 2 (mark 100%). That passes.", "No superlattice has a check against measurements.", "No energy of splitting has a check against measurements.", "In four cases, finer k-meshes moved these energies by up to 1.5 meV per formula unit (6% of that difference), and HSE06's by up to 4 meV (1% of that one).", "The learned potential slightly favours polar forms. Of the first 135 cells that were searched again from another seed, two ended lower, by 1 and 4 meV per formula unit. "], "a_formula_unit_could_split_into": {"rock-salt MgO": 0.5, "rock-salt CaO": 0.5}, "its energy over the compounds into which it could split, in meV per formula unit": {"r²SCAN+rVV10": 192.6, "PBEsol": 159.9, "LDA": 162.8, "HSE06": 194.9, "methods_agree_on_the_sign": "yes"}, "each_phase_in_r²SCAN+rVV10": {"rock-salt": {"space_group": "R-3m", "a_b_c_A": [4.494, 4.494, 4.494], "volume_per_formula_unit_A3": 22.69, "mean_bond_A_and_coordination": {"Mg": [2.176, 6.0], "Ca": [2.323, 6.0]}, "framework's_bonds": {"ideal": 96, "lost": 0, "new": 0}, "largest_shift_from_an_ideal_site_A": 0.25, "HSE06_gap_eV": 5.68}, "rock-salt MgO": {"space_group": "Fm-3m", "a_b_c_A": [4.187, 4.187, 4.187], "volume_per_formula_unit_A3": 18.35, "mean_bond_A_and_coordination": {"Mg": [2.093, 6.0]}, "framework's_bonds": {"ideal": 48, "lost": 0, "new": 0}, "largest_shift_from_an_ideal_site_A": 0.0, "HSE06_gap_eV": 6.66}, "rock-salt CaO": {"space_group": "Fm-3m", "a_b_c_A": [4.777, 4.777, 4.777], "volume_per_formula_unit_A3": 27.25, "mean_bond_A_and_coordination": {"Ca": [2.388, 6.0]}, "framework's_bonds": {"ideal": 48, "lost": 0, "new": 0}, "largest_shift_from_an_ideal_site_A": 0.0, "HSE06_gap_eV": 5.34}}, "run_times": ["a search with the learned potential PET-MAD, 3 runs (16 to 32 atoms): 26 to 69 s each on 16 vCPUs (AMD EPYC).", "PBEsol relaxation in VASP, 2 runs (32 atoms): 164 to 212 s each on 32 vCPUs (AMD EPYC, Intel Xeon).", "PBEsol forces on displaced atoms in VASP (32 atoms): 630 s on 32 vCPUs (Intel Xeon).", "r²SCAN+rVV10 relaxation in VASP (32 atoms): 984 s on 32 vCPUs (Intel Xeon).", "PBEsol permittivity and Born charges by perturbation theory in VASP, 2 runs (32 atoms): 531 to 928 s each on 32 vCPUs (AMD EPYC).", "r²SCAN+rVV10 forces on displaced atoms in VASP, 2 runs (32 atoms): 695 to 798 s each on 32 vCPUs (AMD EPYC).", "r²SCAN+rVV10 relaxation under constant forces in VASP (32 atoms): 637 s on 32 vCPUs (AMD EPYC).", "r²SCAN+rVV10 levels on a fine mesh in VASP (32 atoms): 197 s on 32 vCPUs (Intel Xeon).", "PBEsol relaxation under constant forces in VASP (32 atoms): 132 s on 32 vCPUs (AMD EPYC).", "PBEsol levels on a fine mesh in VASP, 2 runs (32 atoms): 113 to 165 s each on 32 vCPUs (Intel Xeon).", "LDA relaxation in VASP (32 atoms): 178 s on 32 vCPUs (Intel Xeon).", "LDA forces on displaced atoms in VASP (32 atoms): 419 s on 32 vCPUs (AMD EPYC).", "LDA permittivity and Born charges by perturbation theory in VASP (32 atoms): 701 s on 32 vCPUs (AMD EPYC).", "LDA relaxation under constant forces in VASP (32 atoms): 158 s on 32 vCPUs (Intel Xeon).", "LDA levels on a fine mesh in VASP (32 atoms): 154 s on 32 vCPUs (Intel Xeon).", "HSE06 single point in VASP, 3 runs (16 to 32 atoms): 140 to 357 s each on 32 vCPUs (AMD EPYC, Intel Xeon).", "dielectric-dependent hybrid single point in VASP (32 atoms): 291 s on 32 vCPUs (AMD EPYC).", "PBEsol relaxation in VASP, 4 runs (16 atoms): 27 to 160 s each on 16 vCPUs (AMD EPYC, Intel Xeon).", "PBEsol forces on displaced atoms in VASP, 2 runs (16 atoms): 86 to 248 s each on 16 vCPUs (AMD EPYC).", "r²SCAN+rVV10 relaxation in VASP, 2 runs (16 atoms): 439 to 951 s each on 16 vCPUs (AMD EPYC).", "PBEsol permittivity and Born charges by perturbation theory in VASP, 2 runs (16 atoms): 111 to 528 s each on 16 vCPUs (AMD EPYC, Intel Xeon).", "r²SCAN+rVV10 forces on displaced atoms in VASP, 2 runs (16 atoms): 383 to 694 s each on 16 vCPUs (AMD EPYC).", "LDA relaxation in VASP, 2 runs (16 atoms): 36 to 184 s each on 16 vCPUs (AMD EPYC, Intel Xeon).", "LDA forces on displaced atoms in VASP, 2 runs (16 atoms): 42 to 131 s each on 16 vCPUs (AMD EPYC).", "PBEsol levels on a fine mesh in VASP, 2 runs (16 atoms): 38 to 185 s each on 16 vCPUs (AMD EPYC, Intel Xeon)."]}